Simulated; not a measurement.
{"formula": "La2Zr2O7", "space_group": "Cmc2_1", "property": "a calculation that gave no result", "of": {"calculation": "the vibrations' shifts with pressure"}, "method": {"name": "the vibrations' shifts with pressure, for the crystal as relaxed in r²SCAN", "program": "dft"}, "notes": ["The remaining notes are on the crystal's structure and ground state.", "The gap in r²SCAN is typically 20 to 30% too narrow, by our tests."], "structure": {"cell": {"a": 4.087, "b": 27.558, "c": 5.79}, "sites": [["La", "4a", 0, 0.0566, 0], ["La", "4a", 0, 0.2161, 0.4416], ["Zr", "4a", 0, 0.3423, 0.4534], ["Zr", "4a", 0, 0.4461, 0.9679], ["O", "4a", 0, 0.0415, 0.4389], ["O", "4a", 0, 0.1483, 0.9399], ["O", "4a", 0, 0.2849, 0.6849], ["O", "4a", 0, 0.2898, 0.195], ["O", "4a", 0, 0.3901, 0.7405], ["O", "4a", 0, 0.4114, 0.2746], ["O", "4a", 0, 0.4861, 0.6374]], "relaxed_in": "r²SCAN", "starting_structure": "a guess, made by putting other elements into another crystal's structure, and relaxing or resizing it with learned potentials"}, "ground_state": {"method": "r²SCAN", "program": "dft", "energy_above_hull_meV_per_atom": 70, "magnetic_order": "none"}, "notes_on_the_results": {"notes": ["No shifts with pressure are given, since the structure rearranges, with atoms moving by up to 0.14 Å.", "The remaining notes are on the crystal's structure and ground state.", "The crystal lies 70 meV per atom above another structure of this formula, a measured one (COD 2002248) in space group Fd-3m."]}, "run_times": {"this_calculation": ["r²SCAN relaxation in a fixed cell, 8 runs (22 atoms, 189 k-points): from 23 s (2 steps) to 79 s (8 steps) on 16 vCPUs (AMD EPYC), summing to 7.5 min."]}}